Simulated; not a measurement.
{"film": "amorphous Ga–Zn oxide (Ga:Zn = 2:1)", "defect": "one added H", "method": "Plane-wave PAW DFT in VASP 6.6.1, with the potentials In_d, Ga_d_GW, Zn, O and H, at 450 eV, in a periodic amorphous cell of about 72 metal atoms, made self-consistent at the one k-point (¼, ¼, ¼). Each run begins with a rough one in PBEsol, which in a charged cell gives a BRMIX warning, as it starts from neutral atoms. Every run is a single point at a structure that r²SCAN relaxed in our DFT code, in a cell that a learned potential had quenched. A defect's structure is a minimum from a search about one site. It needn't be the lowest there, nor its charge the stable one. The cell has one defect for about 100 O, and a uniform background cancels any charge. Its O are matched to the perfect film's by the least movement, which also names any vacant site, and a distance from the defect is from the nearest of that site and its H. r²SCAN and LAK are meta-GGAs, and HSE06 is a screened hybrid. A shift is a core electron's binding energy, as XPS sees it, less its element's mean in the perfect cell. An initial-state shift has no hole, and is that of the depth of r²SCAN's 1s level, for the metals too. A shift with the hole comes from the cost in total energy of taking an electron from one atom's O 1s, In 3d, Ga 2p or Zn 2p shell and out of the cell, while the valence electrons relax, without spin, and the atoms and the other core electrons are held. That cost less the 1s level's depth is set against its mean over eight O, or two atoms of that metal, drawn at random from the perfect cell, and the difference is added to the initial-state shift. A defect's cell is aligned with the perfect one on the levels of the half of the atoms that lie furthest from the defect. The atoms described are any hydroxyl's O, the nearest metal to any H on metal and, where electrons are trapped, the nearby metal or pair of metals whose spheres gain most s electrons in r²SCAN. Beside an H, those must also match the metals that hold the electrons in our DFT code. If that leaves no O or no metal, the most changed one is added, which is that within 4 Å whose 1s level the defect moves most, up or down. In, Ga and Zn count as bonded to O within 2.65, 2.35 and 2.5 Å, and to H within 2.45, 2.2 and 2.25, and H to O within 1.3.", "film's_making": "The film is modelled by 8 cubic, periodic and stoichiometric cells of 168 atoms, with no surface and no hydrogen of their own. A learned potential cooled each from a melt, at 10 K/ps from 1,900 to 700 K, at no pressure. r²SCAN relaxed the cells to zero pressure, though a cube keeps a shear stress of about 1 GPa, and aged them: it put a vacancy (neutral, and +2) or a proton at each O, or a hydride beside each metal atom, relaxed, undid that and relaxed again, and kept any form that was over 0.04 eV lower with no O–O or metal–metal bond. A wider search can still find lower ones. A sputtered or ALD film isn't made so, and its structure may differ.", "known_errors": "An initial-state shift can have the wrong sign beside a defect: in our first 450 or so defects, r²SCAN's hole added 0.4 to 1.0 eV at a hydroxyl, and took 0.3 to 1.0 eV from a metal with trapped electrons, 0.2 ± 0.1 from a hydride's metal and 0.1 ± 0.2 from an O beside a vacancy. Beside a charged defect that was alone, with no free carriers, the shifts would be roughly 0.2 eV higher for each positive charge and lower for each negative one, which can be 100% of them, and that isn't added. The few drawn atoms leave the zero of the shifts with a hole unsure by about 0.04 eV, or 8% of a shift of 0.5 eV. In five defects' cells, a cutoff of 600 eV or four k-points moved r²SCAN's shifts by at most 0.01 eV, or 2% of their mean size. Between gases, such shifts were within about 5% of those of PySCF with all electrons, though each metal had only two or three gases. No larger cell was tried, and no second code has repeated a film.", "lab_check": "Against hydroxyls' measured O 1s shifts in eight crystalline hydroxides and oxyhydroxides, r²SCAN's were 14% (0.16 eV) off on average, mostly too small, which passes our bar of 25%. LAK's and HSE06's were 12% off. In amorphous InGaZnO₄, ZnGa₂O₄ and ZnAl₂O₄, seven separations of O 1s from a metal's line, less the same in that metal's own oxide, were 92% (0.23 eV) off in r²SCAN, which misses that bar, though the sources themselves scatter by 0.1 to 0.3 eV. The shifts of metal–metal bonds in GaSe and InSe had the right sign and were 33% too small, but are too few for a test. No shift at a vacancy or a hydride was checked.", "series": "XPS shifts: added H atoms in amorphous Ga–Zn oxide (Ga:Zn = 2:1)", "cell": {"name": "cell 6, site 94", "atoms_with_no_defect": "Ga48 Zn24 O96", "side_Å": 12.84, "film's_density_g/cm³": 5.08}, "charge": "−1", "hydrogen_is": "H on metal", "atoms_within_4_Å_of_the_defect_or_described_below,_by_their_numbers_in_this_cell,_xyz_in_Å": "H 168: 0.00 0.00 0.00; Ga 32: -0.24 0.69 1.42; O 94: -0.44 -1.42 -1.88; O 118: -1.25 2.14 0.51; Ga 45: 2.47 0.42 0.45; O 106: -0.28 -0.96 2.40; O 128: 2.17 -1.43 0.36; Zn 62: 0.84 -2.38 -0.73; O 83: 1.51 1.39 1.66; Ga 46: -2.23 -1.23 -1.47; O 155: -2.99 -0.34 0.01; Ga 23: -2.74 1.49 -0.33; Ga 21: 0.68 -0.60 -3.10; O 146: -2.21 1.18 -2.04; O 84: 2.91 1.09 -1.18; O 163: -0.54 -3.26 0.45; O 143: 0.58 1.25 -3.21; Ga 42: -0.10 -2.79 2.15; O 158: -0.96 1.38 3.13; Ga 30: -0.46 3.70 -0.08", "about_this_form": ["This form came from a search for H on metal, which usually isn't the lowest at this charge: in r²SCAN a hydroxyl beside a metal–metal bond is often lower."], "atoms": [{"line": "O 1s of atom 118", "is": "the most changed O within 4 Å", "neighbours_(and_how_many_O_each_metal_has)": "Ga at 1.83 Å (4 O), Ga at 1.85 Å (5 O), Ga at 1.98 Å (4 O)", "from_the_defect_Å": 2.53, "in_the_perfect_film": "Ga at 1.86 Å (4 O), Ga at 1.87 Å (4 O), Ga at 1.90 Å (5 O)", "moved_from_there_Å": 0.3, "initial-state_shift_in_r²SCAN_eV": -0.21, "of_which_the_change_from_the_perfect_film_eV": -0.84, "shift_with_the_hole_eV": {"r²SCAN": -0.16, "LAK": -0.15, "HSE06": -0.17}}, {"line": "Ga 2p of atom 32", "is": "the nearest metal to an H on metal", "neighbours": "O at 1.90, 1.91, 1.98 and 1.98 Å; H at 1.59 Å; nearest metal Ga at 2.89 Å", "from_the_defect_Å": 1.59, "in_the_perfect_film": "O at 1.81, 1.84, 1.86 and 1.86 Å; nearest metal Zn at 2.83 Å", "moved_from_there_Å": 0.32, "initial-state_shift_in_r²SCAN_eV": -0.59, "of_which_the_change_from_the_perfect_film_eV": -0.74, "shift_with_the_hole_eV": {"r²SCAN": -0.76, "LAK": -0.76, "HSE06": -0.82}}], "other_atoms_within_4_Å": {"columns": "the atom (and its neighbours), its distance from the defect in Å, its initial-state shift in r²SCAN, and the change in that from the perfect film, in eV", "rows": ["O 94 (Ga2Zn) 2.40 -0.11 -0.21", "Ga 45 (4 O) 2.54 -0.27 -0.05", "O 106 (Ga3) 2.60 -0.38 -0.76", "O 128 (Ga2Zn) 2.62 0.17 -0.18", "Zn 62 (4 O) 2.63 -0.12 -0.04", "O 83 (Ga2Zn2, was Ga2Zn) 2.64 -0.52 -0.33", "Ga 46 (4 O) 2.94 0.09 -0.07", "O 155 (Ga2Zn) 3.01 0.20 -0.07", "Ga 23 (4 O) 3.14 -0.22 -0.19", "Ga 21 (4 O) 3.23 -0.30 -0.05", "O 146 (Ga2Zn) 3.23 -0.53 0.07", "O 84 (Ga2Zn) 3.32 -0.04 -0.08", "O 163 (Ga2Zn) 3.33 0.04 -0.07", "O 143 (Ga2Zn) 3.49 -0.33 -0.04", "Ga 42 (4 O) 3.52 -0.12 -0.31", "O 158 (Ga2Zn) 3.55 -0.35 -0.46", "Ga 30 (5 O) 3.73 -0.12 -0.26"]}, "initial-state_shifts_in_r²SCAN_of_the_cell's_96_O": {"mean_change_from_the_perfect_film_of_the_11_within_4_Å_eV": -0.27, "greatest_eV": {"here": 0.76, "at_the_same_sites_in_the_perfect_film": 0.83}, "number_over_+0.8_eV": {"here": 0, "at_the_same_sites_in_the_perfect_film": 2}}, "rough_addition_to_the_shifts_beside_the_defect_if_it_were_alone,_with_no_background_or_free_carriers,_as_a_point_charge_in_the_film's_calculated_static_permittivity_eV": -0.25, "mean_seconds_for_one_hole_on_16_vCPUs,_with_the_last_two_starting_from_r²SCAN's_orbitals": {"the start in PBEsol": 221, "r²SCAN": 276, "LAK": 324, "HSE06": 2613}, "run_times": ["r²SCAN ground state, with core levels and field gradients, in VASP, 2 runs (168 to 169 atoms): 411 to 546 s each on 16 vCPUs (Intel Xeon).", "single points with a core hole in r²SCAN, then LAK, then HSE06, in VASP, 2 runs (169 atoms): 3,029 to 3,841 s each on 16 vCPUs (AMD EPYC, Intel Xeon).", "LAK ground state, with core levels and field gradients, in VASP (169 atoms): 535 s on 16 vCPUs (AMD EPYC).", "HSE06 ground state, with core levels and field gradients, in VASP (169 atoms): 3,265 s on 16 vCPUs (AMD EPYC)."]}